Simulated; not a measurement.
{"material": "amorphous SiO₂/largely crystalline HfO₂ with an oxide layer of 75% B and 25% Li", "family": "dipole layers between amorphous silica and largely crystalline hafnia", "design": {"dopant": "Li", "codopant": "B", "share": 75}, "added_cations_1e14_per_cm2": {"B": 5.44, "Li": 1.81}, "method": "Learned potentials made this structure. NEP89 quenched the two films, and PET-MAD relaxed them, and then, with every mass set to 25 u, melted the middle of the stack at 5000 K, held it at 3200 K for 4.5 ps, cooled it to 1400 K in 9 ps and then to 100 K, and relaxed it. r²SCAN at 500 eV (PAW, Γ point, dipole correction) then relaxed it for up to 12 steps, towards 0.12 eV/Å. Atoms tagged 0 stayed where the potentials put them, and those tagged 2 moved as one body. The undoped stacks' and crystalline oxides' values were calculated beforehand in the DFT code, with the same PAW files. A threshold shift is the vacuum step of a blank, which is the same stack with a layer of HfO₂, less this stack's.", "check_against_measurements": "This method missed its check: for six elements, differences between mean shifts were 0.32 V off, where 0.25 was allowed and predicting no change gives 0.44. That supports a large change's direction, and not its size. The other quantities are unchecked. No measured shift was compared for B. No measured shift was compared for Li.", "limits": "There is no silicon channel, gate metal or fixed charge, and the layer was put at the interface by hand. The potentials have no explicit long-range electrostatics. PET-MAD's energies favour large dipoles more than r²SCAN's do, so it probably exaggerates differences between layers. The slab's free faces can set its gap. The melt's height is fixed by an assumed volume for each oxide, which the added thickness mostly repeats.", "note": "This is one small glass. Its step scatters from glass to glass by 0.6 to 1.2 V, depending on the layer, so only the mean of many is a prediction. A state's shares are as the DFT code divides it among the atoms, and another division would give other shares.", "zero_of_the_shifts": "The blank only adds HfO₂ to HfO₂, which should shift nothing, yet its vacuum step lies 0.26 ± 0.05 V from that of the stack with no layer, for an unknown cause. So the zero of these shifts is unsure by about that much, and those from the blank were mostly more negative than the measured ones.", "threshold_shift_of_all_cells_V": {"mean": -0.619, "standard_error": 0.096, "cells": 128, "mean_from_the_stack_with_no_layer": -0.355}, "r2SCAN": {"vacuum_step_hafnia_less_silica_eV": -1.576, "slab_gap_eV": 3.367, "highest_filled_state_shares": {"O": 0.93, "Si": 0.0, "Hf": 0.05, "B": 0.0, "Li": 0.02}, "lowest_empty_state_shares": {"O": 0.4, "Si": 0.0, "Hf": 0.6, "B": 0.0, "Li": 0.0}, "threshold_shift_V": 0.569, "largest_force_left_eV_per_angstrom": 0.079, "dopants": {"B": {"effective_coordination_number": 2.96, "oxygen_bond_angstrom": 1.371, "share_of_its_oxygens_on_Si": 0.31, "share_of_its_oxygens_on_Hf": 0.56}, "Li": {"effective_coordination_number": 3.2, "oxygen_bond_angstrom": 1.975, "share_of_its_oxygens_on_Si": 0.17, "share_of_its_oxygens_on_Hf": 0.67}}, "Si_O_Si_bridges": 44, "oxygens_on_one_Si": 8, "O_O_bonds": 0}, "structure_from_the_learned_potentials": {"cell_angstrom": [10.5, 10.5, 28.0], "elements": "O Si O Si O O O O O O Si O Si O O O O Si O Si O O O Si O O Si O O O O Si Si Si O O Si O Si O O O O O O O Si Si Si O Si O Si Si O Si O O O O Si O Si Si O O O O O O Si O O Hf O O Hf Hf Hf Hf O Hf O O Hf O Hf Hf Hf Hf O Hf O O O Hf O O Hf Hf O O O O O O O O O O O Hf Hf O O O O O Hf O Hf Hf O Hf Hf O O O Hf O O O O O O O Hf O O O O O O O O B O O O O O B B O O Li O O B Li B B", "tags": "011100111010010010100100011001100000111000110001110100000111101111111011211212222112122221111221122112222122121211212221211211122221121111121211111111111111111111", "positions_angstrom": [[3.092, 1.121, 7.47], [10.228, 8.798, 11.151], [5.493, 5.905, 9.388], [6.388, 10.471, 10.303], [2.183, 6.984, 5.679], [3.866, 6.94, 7.719], [1.759, 2.235, 9.5], [10.212, 8.348, 9.591], [2.931, 1.006, 11.503], [9.058, 6.115, 8.388], [3.275, 10.17, 10.621], [5.565, 9.463, 7.312], [1.804, 0.98, 8.436], [10.168, 5.996, 10.618], [3.583, 2.873, 5.656], [0.832, 9.074, 6.317], [9.043, 2.228, 10.372], [8.568, 6.41, 6.878], [2.193, 10.179, 9.388], [7.041, 9.083, 7.873], [3.903, 4.361, 7.953], [9.036, 7.988, 11.901], [1.005, 6.893, 7.99], [4.42, 4.039, 6.439], [9.868, 6.897, 5.988], [0.05, 2.981, 17.345], [7.399, 0.9, 13.194], [9.535, 0.22, 5.309], [8.294, 2.97, 7.939], [0.637, 2.233, 11.892], [4.799, 10.318, 10.165], [8.001, 0.454, 5.842], [0.483, 0.132, 6.044], [3.167, 1.306, 5.865], [6.786, 10.088, 5.104], [8.024, 4.979, 6.255], [3.343, 5.225, 11.527], [6.477, 4.382, 15.287], [6.236, 5.175, 10.64], [7.524, 7.674, 7.12], [7.779, 2.079, 5.663], [0.487, 0.898, 7.491], [7.032, 9.176, 9.502], [7.49, 5.963, 11.295], [7.997, 10.326, 7.371], [5.934, 3.531, 6.645], [3.774, 6.914, 6.075], [7.762, 2.595, 9.456], [2.045, 2.333, 11.121], [3.287, 8.708, 11.395], [7.532, 3.424, 6.587], [4.959, 5.068, 11.682], [3.947, 5.738, 8.826], [5.308, 9.598, 5.715], [4.627, 8.132, 5.363], [0.841, 7.464, 6.467], [4.285, 0.281, 5.297], [6.801, 1.295, 9.472], [6.842, 0.102, 11.866], [10.131, 10.393, 11.148], [9.792, 1.431, 11.566], [4.343, 5.45, 5.611], [10.313, 6.783, 9.158], [5.804, 3.056, 14.634], [6.862, 3.776, 10.114], [9.303, 5.627, 13.195], [2.678, 3.746, 11.651], [2.91, 5.74, 10.028], [8.931, 1.324, 12.908], [1.712, 0.873, 5.232], [8.995, 6.352, 11.771], [6.62, 2.278, 13.457], [3.645, 3.131, 20.889], [6.15, 8.072, 17.517], [5.506, 1.972, 15.839], [8.845, 8.377, 22.844], [1.525, 8.453, 17.119], [10.142, 3.126, 22.472], [2.231, 8.378, 21.371], [4.894, 3.126, 22.473], [6.366, 10.126, 21.082], [6.25, 1.618, 17.649], [5.172, 6.185, 17.683], [8.894, 6.626, 20.886], [8.928, 10.019, 18.638], [8.845, 1.379, 22.844], [10.142, 6.626, 22.472], [10.143, 10.125, 22.473], [7.479, 1.376, 21.368], [0.847, 4.677, 16.716], [2.378, 8.378, 19.258], [3.557, 3.107, 18.724], [5.032, 8.202, 19.261], [8.894, 10.125, 20.886], [3.596, 8.379, 22.847], [6.694, 4.852, 17.179], [10.207, 8.29, 18.205], [3.596, 4.883, 22.848], [2.23, 4.88, 21.372], [3.528, 6.707, 18.75], [5.35, 8.103, 15.604], [0.786, 4.877, 22.894], [3.596, 1.38, 22.846], [8.846, 4.878, 22.845], [1.117, 6.628, 21.083], [10.225, 5.145, 18.518], [8.896, 3.127, 20.885], [6.039, 8.376, 22.892], [7.848, 1.28, 19.122], [6.367, 3.126, 21.083], [7.699, 6.703, 17.212], [4.893, 10.126, 22.473], [2.788, 2.944, 14.973], [8.762, 8.652, 14.839], [6.038, 1.376, 22.895], [7.735, 8.412, 19.196], [1.117, 3.127, 21.085], [1.117, 10.128, 21.084], [7.48, 4.876, 21.368], [7.777, 3.068, 17.286], [2.229, 1.378, 21.372], [9.008, 6.677, 18.768], [2.673, 3.364, 16.967], [7.479, 8.377, 21.369], [4.017, 9.913, 18.802], [2.746, 4.889, 19.289], [2.127, 1.589, 19.25], [3.645, 10.128, 20.888], [4.893, 6.626, 22.472], [6.366, 6.626, 21.081], [3.646, 6.629, 20.888], [7.766, 4.9, 19.182], [0.065, 0.624, 18.56], [0.788, 8.377, 22.896], [5.393, 3.553, 18.09], [4.675, 1.358, 18.941], [9.169, 3.255, 18.674], [2.873, 8.225, 15.102], [4.396, 3.483, 13.999], [0.788, 1.376, 22.896], [2.183, 10.413, 17.66], [6.038, 4.875, 22.894], [1.665, 4.589, 14.856], [5.733, 10.094, 17.652], [1.913, 6.478, 17.282], [9.81, 5.948, 14.442], [7.381, 0.036, 14.565], [3.707, 8.421, 17.21], [1.068, 8.241, 11.924], [9.709, 5.257, 15.587], [2.15, 1.262, 14.562], [4.029, 8.244, 15.807], [1.4, 0.744, 18.438], [0.081, 7.15, 14.516], [8.158, 9.963, 16.752], [2.102, 6.486, 14.341], [0.44, 9.209, 15.597], [2.714, 6.526, 12.371], [8.119, 9.742, 15.388], [1.975, 10.005, 14.549], [10.082, 8.353, 14.983], [2.363, 7.822, 11.869]]}, "structure_after_r2SCAN": {"cell_angstrom": [10.5, 10.5, 28.0], "elements": "O Si O Si O O O O O O Si O Si O O O O Si O Si O O O Si O O Si O O O O Si Si Si O O Si O Si O O O O O O O Si Si Si O Si O Si Si O Si O O O O Si O Si Si O O O O O O Si O O Hf O O Hf Hf Hf Hf O Hf O O Hf O Hf Hf Hf Hf O Hf O O O Hf O O Hf Hf O O O O O O O O O O O Hf Hf O O O O O Hf O Hf Hf O Hf Hf O O O Hf O O O O O O O Hf O O O O O O O O B O O O O O B B O O Li O O B Li B B", "tags": "011100111010010010100100011001100000111000110001110100000111101111111011211212222112122221111221122112222122121211212221211211122221121111121211111111111111111111", "positions_angstrom": [[3.092, 1.121, 7.47], [10.176, 8.757, 11.208], [5.487, 5.884, 9.365], [6.288, 10.481, 10.202], [2.183, 6.984, 5.679], [3.866, 6.94, 7.719], [1.714, 2.252, 9.454], [10.224, 8.333, 9.64], [2.86, 1.038, 11.467], [9.058, 6.115, 8.388], [3.198, 10.173, 10.624], [5.565, 9.463, 7.312], [1.804, 0.98, 8.436], [10.141, 5.966, 10.609], [3.583, 2.873, 5.656], [0.832, 9.074, 6.317], [8.94, 2.079, 10.308], [8.568, 6.41, 6.878], [2.126, 10.173, 9.386], [7.041, 9.083, 7.873], [3.903, 4.361, 7.953], [8.967, 7.925, 11.898], [1.005, 6.893, 7.99], [4.42, 4.039, 6.439], [9.868, 6.897, 5.988], [-0.439, 2.819, 17.2], [7.195, 1.001, 13.056], [9.535, 0.22, 5.309], [8.294, 2.97, 7.939], [0.523, 2.247, 11.815], [4.705, 10.279, 10.113], [8.001, 0.454, 5.842], [0.483, 0.132, 6.044], [3.167, 1.306, 5.865], [6.786, 10.088, 5.104], [8.024, 4.979, 6.255], [3.282, 5.218, 11.502], [5.942, 4.337, 15.042], [6.186, 5.123, 10.612], [7.524, 7.674, 7.12], [7.779, 2.079, 5.663], [0.487, 0.898, 7.491], [7.0, 9.177, 9.49], [7.426, 5.95, 11.211], [7.997, 10.326, 7.371], [5.934, 3.531, 6.645], [3.774, 6.914, 6.075], [7.688, 2.544, 9.407], [1.947, 2.345, 11.071], [3.184, 8.731, 11.425], [7.532, 3.424, 6.587], [4.896, 5.006, 11.638], [3.947, 5.738, 8.826], [5.308, 9.598, 5.715], [4.627, 8.132, 5.363], [0.841, 7.464, 6.467], [4.285, 0.281, 5.297], [6.655, 1.298, 9.334], [6.761, 0.148, 11.74], [10.053, 10.346, 11.3], [9.68, 1.408, 11.577], [4.343, 5.45, 5.611], [10.316, 6.775, 9.16], [5.344, 2.993, 14.367], [6.82, 3.723, 10.106], [9.134, 5.511, 13.11], [2.521, 3.788, 11.549], [2.894, 5.781, 10.008], [8.74, 1.441, 12.878], [1.712, 0.873, 5.232], [8.92, 6.299, 11.708], [6.309, 2.326, 13.238], [3.087, 2.999, 20.62], [5.6, 7.956, 17.252], [5.022, 1.882, 15.542], [8.287, 8.245, 22.574], [0.98, 8.328, 16.849], [9.584, 2.994, 22.202], [1.673, 8.247, 21.102], [4.336, 2.995, 22.204], [5.808, 9.995, 20.812], [5.744, 1.482, 17.361], [4.626, 6.064, 17.422], [8.336, 6.494, 20.616], [8.417, 9.88, 18.423], [8.287, 1.247, 22.574], [9.584, 6.494, 22.202], [9.585, 9.994, 22.203], [6.921, 1.244, 21.099], [0.404, 4.511, 16.59], [1.827, 8.259, 18.987], [3.059, 2.957, 18.485], [4.49, 8.097, 19.004], [8.336, 9.993, 20.617], [3.038, 8.247, 22.578], [6.156, 4.739, 16.937], [9.657, 8.143, 17.926], [3.038, 4.751, 22.578], [1.672, 4.748, 21.103], [2.985, 6.582, 18.489], [4.806, 8.016, 15.332], [0.228, 4.745, 22.624], [3.038, 1.248, 22.577], [8.287, 4.746, 22.575], [0.559, 6.496, 20.813], [9.692, 5.004, 18.333], [8.338, 2.995, 20.616], [5.481, 8.244, 22.622], [7.314, 1.166, 18.866], [5.809, 2.994, 20.814], [7.154, 6.585, 16.949], [4.335, 9.994, 22.203], [2.321, 2.843, 14.733], [8.228, 8.583, 14.68], [5.48, 1.244, 22.625], [7.191, 8.276, 18.941], [0.558, 2.995, 20.815], [0.559, 9.997, 20.814], [6.922, 4.744, 21.099], [7.26, 2.947, 17.0], [1.671, 1.246, 21.103], [8.466, 6.542, 18.491], [2.176, 3.174, 16.736], [6.921, 8.245, 21.099], [3.482, 9.798, 18.535], [2.198, 4.743, 19.004], [1.616, 1.434, 18.983], [3.087, 9.996, 20.619], [4.335, 6.494, 22.202], [5.808, 6.494, 20.812], [3.087, 6.498, 20.618], [7.206, 4.78, 18.914], [-0.436, 0.438, 18.311], [0.229, 8.245, 22.626], [4.872, 3.409, 17.814], [4.184, 1.226, 18.69], [8.61, 3.124, 18.428], [2.324, 8.171, 14.854], [3.931, 3.365, 13.718], [0.229, 1.244, 22.626], [1.675, 10.284, 17.367], [5.48, 4.744, 22.624], [1.187, 4.5, 14.698], [5.17, 9.973, 17.35], [1.399, 6.359, 17.054], [9.436, 5.835, 14.409], [7.062, 0.131, 14.406], [3.177, 8.281, 16.956], [0.992, 8.207, 12.027], [9.247, 5.118, 15.522], [1.659, 1.186, 14.3], [3.491, 8.158, 15.547], [0.89, 0.6, 18.155], [-0.397, 7.087, 14.587], [7.62, 9.909, 16.571], [1.635, 6.383, 14.172], [-0.115, 9.248, 15.397], [2.661, 6.512, 12.36], [7.661, 9.726, 15.208], [1.407, 9.935, 14.312], [9.55, 8.324, 14.858], [2.301, 7.818, 11.916]]}, "run_times": ["melt and quench of 2 cells with the learned potential PET-MAD, 64 runs (162 atoms): 2,270 to 5,914 s each on 4 vCPUs (AMD EPYC, Intel Xeon).", "r²SCAN relaxation, 128 runs (162 atoms): 100 to 643 s each on 16 vCPUs (AMD EPYC, Intel Xeon).", "HSE06 single point, 4 runs (162 atoms): 391 to 588 s each on 16 vCPUs (AMD EPYC)."]}